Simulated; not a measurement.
{"formula": "C4H6FN3Zn", "space_group": "I-42d", "property": "piezoelectric response", "method": {"name": "r²SCAN+rVV10, from the Berry phases and stresses of strained cells, the Born charges and the vibrations at Γ, at 0 K, with the response to a field in r²SCAN", "program": "dft", "known_error": "In our tests of r²SCAN on three crystals like wurtzite, d₃₃ was 2 to 20% from the measured one, and a soft crystal's coefficients, or those whose electrons' and atoms' parts largely cancel, can be much further off."}, "notes": ["The H nuclei's zero-point motion is left out, and can change the response greatly where a hydrogen bond is short or a group of atoms turns easily.", "The coefficients are the independent ones of one domain, in Voigt's notation, with x along a and y in the plane of a and b. e is for a held strain, and d for a free crystal. Both change sign in the inverted crystal.", "The remaining notes are on the crystal's structure and ground state.", "The gap in r²SCAN+rVV10 is typically 20 to 30% too narrow, by our tests."], "caution": "Some of these results are doubtful; see the notes after them.", "values": {"largest_longitudinal_e_C_per_m2": 0.02, "largest_longitudinal_d_pC_per_N": null, "largest_shear_d_pC_per_N": null, "size_of_hydrostatic_d_pC_per_N": 0.0, "largest_longitudinal_g_mV_m_per_N": 107, "largest_thickness_coupling_k2_percent": 0.0, "largest_shear_thickness_coupling_k2_percent": 0.3, "largest_clamped_film_e31f_C_per_m2": 0.06, "largest_harvesting_figure_GPa": 0.11, "e_C_per_m2": {"e14": 0.0, "e36": -0.05}, "d_pC_per_N": null, "elastic_constants_GPa": {"C11": 83.2, "C12": 15.5, "C13": 28.1, "C33": 50.2, "C44": 11.4, "C66": 2.4}}, "structure": {"cell": {"a": 13.33, "c": 6.452}, "sites": [["Zn", "8d", 0.1924, 0.25, 0.125], ["C", "16e", 0.0103, 0.1543, 0.7933], ["C", "16e", 0.0215, 0.7113, 0.2704], ["N", "8d", 0.0411, 0.25, 0.125], ["N", "16e", 0.1165, 0.7259, 0.2186], ["H", "16e", 0.0265, 0.0764, 0.8344], ["H", "16e", 0.0493, 0.6559, 0.5722], ["H", "16e", 0.0789, 0.1849, 0.7275], ["F", "8d", 0.6849, 0.25, 0.125]], "relaxed_in": "r²SCAN+rVV10", "starting_structure": "a measured one from the Crystallography Open Database"}, "ground_state": {"method": "r²SCAN+rVV10", "program": "dft", "energy_above_hull_meV_per_atom": 111, "magnetic_order": "none"}, "notes_on_the_results": {"notes": ["Strain coefficients, for a free crystal, as calculated but too unsure to count: d₁₄ = −0.4 and d₃₆ = −20.0 pC/N.", "The longitudinal e is largest in size along (x, y, z) = (0.58, 0.58, 0.58), at −0.02 C/m². Of that, −0.03 comes from the electrons with the atoms held, and +0.01 from the atoms' shifts.", "A plate's most nearly longitudinal thickness vibration has a coupling k² of under 0.1%, however the plate is cut. A shear thickness vibration's k² is up to 0.3%, with the normal along (x, y, z) = (0.82, 0.00, 0.57). Its motion is along (x, y, z) = (0.00, 1.00, 0.00), with an e of 0.02 C/m² in size and a stiffness at zero field of 5.3 GPa. The static permittivity along that normal is 4.2.", "In a film that its substrate holds in the plane, the transverse coefficient e₃₁,f, which is the charge on its faces for a stretch in the plane, is up to 0.06 C/m² in size, with the film's normal along (x, y, z) = (0.43, 0.43, 0.80). With that normal, e₃₁,f is +0.06 C/m² for a stretch along (x, y, z) = (0.71, −0.71, 0.00), against −0.01 for one across that. Of the +0.06, +0.06 comes from the electrons with the atoms held, and 0.00 from the atoms' shifts. The harvesting figure e₃₁,f²/ε is up to 0.11 GPa, with the normal along (x, y, z) = (0.42, 0.42, 0.81), where the film's relative permittivity is 4.0.", "The strain coefficients d are too unsure to count one by one, since together they would change by more than a quarter with C₁₁, C₂₂, … C₆₆ each 1 GPa stiffer and the vibrations stiffer by their likely error. Most of that change comes from the elastic constants. So stiffened, the largest longitudinal d would be 2.9 pC/N and the largest shear coefficient would be 11.2 pC/N. A plate's largest voltage coefficient g is less sensitive, and is 107 mV m/N in size, with the field along (x, y, z) = (0.57, 0.57, 0.59). The crystal isn't polar, so an equal pressure on all sides gives no polarisation.", "No total e here reaches 0.1 C/m², and two programs' values can differ by 0.02 C/m², so e and the figures that follow from it are rough.", "Those oversensitive figures came out as follows: the largest longitudinal d 4.0 pC/N and the largest shear coefficient 20.0 pC/N.", "The lowest vibration at Γ, at 11 cm⁻¹, is too near zero to tell whether the crystal would distort."]}, "run_times": {"this_property": ["r²SCAN+rVV10 finite-difference Γ-point phonons with their ground state (60 atoms, 24 k-points): 8.5 min on 16 vCPUs (Intel Xeon).", "r²SCAN DFPT permittivity and Born charges with their ground state (60 atoms, 24 k-points, further k-points of its own for the field's response): 24 s on 16 vCPUs (AMD EPYC).", "r²SCAN+rVV10 single point with Berry-phase polarisation, 5 runs (60 atoms, 4×4×4 k-mesh): 15 to 48 s each on 16 vCPUs, summing to 2.5 min.", "Together these used 3.0 vCPU-hours."]}}